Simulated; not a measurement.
{"formula": "FrVBr3", "space_group": "P6_3/mmc", "property": "band gap and magnetic moments under pressure", "method": {"name": "r²SCAN+U+rVV10 (U = 1 eV on V), from cells of slightly less and more volume with the shape and atoms relaxed, at 0 K", "program": "dft", "known_error": "In our tests of r²SCAN on nine mostly stiff crystals without moments, the gap's dE/d ln V was on average 1.0 eV from the measured one and its dE/dP 7 meV per GPa, though a soft crystal's error per GPa can be many times that, and those tests say nothing of a magnet's slopes."}, "notes": ["The slopes leave out spin–orbit coupling, which can change them.", "The remaining notes are on the crystal's structure and ground state.", "Nearly all the compounds of Fr from which the hull is built are copies of like elements' compounds, so a missing competing phase is likelier than usual.", "In our tests on five chlorides and bromides, the gap in r²SCAN with a U was up to 1.5 eV too narrow.", "r²SCAN+U+rVV10 can choose the wrong magnetic order, or give one to a crystal that really has none."], "caution": "Some of these results are doubtful; see the notes after them.", "values": {"gap_slope_with_pressure_meV_per_GPa": -25.4, "gap_slope_with_log_volume_eV": 0.49, "least_direct_gap_slope_with_log_volume_eV": 0.49, "log_moment_slope_with_log_volume": 0.07, "hydrostatic_bulk_modulus_GPa": 19.2}, "structure": {"cell": {"a": 7.62, "c": 6.328}, "sites": [["Fr", "2c", "1/3", "2/3", 0.25], ["V", "2a", 0, 0, 0], ["Br", "6h", 0.8392, 0.6784, 0.25]], "relaxed_in": "r²SCAN+U+rVV10 (U = 1 eV on V)", "starting_structure": "a guess, made by putting other elements into another crystal's structure, with its cell estimated from like compounds, by learned potentials and a fit to DFT's volumes"}, "ground_state": {"method": "r²SCAN+U+rVV10", "program": "dft", "energy_above_hull_meV_per_atom": 0, "band_gap_eV": 3.14, "band_gap_with_spin_orbit_eV": 3.12, "magnetic_order": "antiferromagnetic"}, "notes_on_the_results": {"notes": ["With 2% less and more volume (steps of 0.02 in ln V), and the shape and atoms relaxed, in the same magnetic order, the pressure changes by +0.41 and −0.36 GPa, which is a bulk modulus of 19.2 GPa. Each 1% of volume changes a by 0.36% and c by 0.28%.", "The r²SCAN+U+rVV10 gap changes by −10 meV when squeezed and by +10 meV when stretched, so dE/d ln V is 0.49 eV and dE/dP is −25.4 meV per GPa.", "The gap stays direct, so the least direct gap has nearly the same slope.", "The integral of the spin density's size, which is 0.62 μB per atom, changes by −0.15% when squeezed and by +0.14% when stretched, so d ln m/d ln V is 0.07.", "A slope of under 1 eV in the volume is within the method's error, so even its sign is unsure."]}, "run_times": {"this_property": ["r²SCAN+U+rVV10 relaxation in a fixed cell, 8 runs (20 atoms, 64 k-points, spin-polarised): from 38 s (1 step) to 3.2 min (3 steps) on 16 vCPUs, summing to 14 min.", "r²SCAN+U+rVV10 single point with band energies, 3 runs (20 atoms, 64 k-points, bands at 33 k-points, spin-polarised): 64 to 98 s each on 16 vCPUs (Intel Xeon), summing to 4.3 min.", "Together these used 5.0 vCPU-hours."]}}